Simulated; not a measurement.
{"material": "Ti₄P₃ on SiGe(001)", "family": "metallic compounds on silicon and germanium", "design": {"semiconductor": "SiGe", "face": "(001)", "contact": "Ti4P3"}, "name": "Ti₄P₃ on SiGe(001)", "semiconductor": "SiGe", "semiconductor_face": "(001)", "contact": "Ti4P3", "contact_structure": "relaxed from COD 1539452", "contact_space_group": "I-43d", "spin": "none, so any magnetic order is left out", "terminating_element": null, "segregated_element": null, "method": "Periodic cells of alternating semiconductor and contact, each with two interfaces and its own orientation of the contact, which takes the strain. The learned potential PET-MAD chose each cell's endings and arrangement. Our DFT code then relaxed all but the semiconductor's middle in r²SCAN (PAW, 480 eV). A barrier joins r²SCAN's Fermi level to the bulk's HSE06 band edges through the electrostatic potential in that middle, with spin–orbit coupling in the valence edge. It and the interface energy are means of the cell's two interfaces. The interface energy is against the bulk semiconductor and the strained contact, whose strain energy is the learned potential's, at the chemical potentials given, which are in the middle of any range that is left free, and against the pure element for any added atoms. That with no reservoir has each cell at the potentials that favour it least, of those that the two crystals allow. A relaxation has settled once its forces are under 0.12 eV/Å and the next step promises under 0.03 eV, or once they are under 0.35 eV/Å and two steps have gained under 0.03 eV.", "check_against_measurements": {"summary": "This method failed its comparison with measurements on such contacts. Against published barriers of 12 compound contacts on Si and Ge, half of them sputtered nitrides and most with one reading, it was 0.30 eV off (root mean square). The difference between two contacts was 0.36 eV off, which is worse than the 0.26 eV of predicting none, and had the right sign in only 7 of 18 pairs that differ by 0.2 eV or more. Three of the nitrides, including the worst miss, had an amorphous layer at the interface, which the calculation lacks, but it fails without them too. SiGe and interface energies are unchecked. So these values are this method's, and aren't known to be a real contact's.", "properties": {}}, "notes": ["with one cell, the barrier is that of the arrangement found, and another search could give a different one", "every interface is clean and at 0 K; the search lets the outer 3 to 4 Å of each crystal mix, which for a reactive metal can take up most or all of the contact, as that may be only 11 Å thick", "the search is short and can miss the lowest arrangement, and the barriers have no image lowering or band bending", "the k-mesh is shifted to leave out the zone's centre, so states at a band's very edge aren't sampled; a negative barrier means that the Fermi level lies in the band, and its size is rough", "VASP supplied the band edges' small steps from the k-mesh to the true extrema, and the spin–orbit shift", "SiGe is an ordered crystal, which stands for the alloy with equal parts"], "electron_barrier_eV": 0.61, "hole_barrier_eV": 0.43, "hse06_band_gap_eV": 1.03, "interface_energy_J_per_m2": 1.19, "interface_energy_with_no_reservoir_J_per_m2": 1.32, "values_are": "means over the cells", "cells_without_a_result": 0, "barrier_standard_error_eV": 0.14, "barrier_standard_error_is": "from the 0.14 eV by which such a contact's cells usually scatter", "chemical_potentials_against_the_elements_eV": {"Si": 0.01, "Ge": 0.01, "Ti": -1.1, "P": -1.47}, "cells": [{"contact_face": "(310)", "contact_strains_percent": [5.8, 0.4], "area_angstrom2": 92.2, "formula": "Ge60P35Si60Ti48", "electron_barrier_eV": 0.61, "hole_barrier_eV": 0.43, "interface_energy_J_per_m2": 1.19, "k_mesh": [4, 2, 1], "largest_force_eV_per_angstrom": 0.054, "relaxation_settled": true, "thickest_mixed_layer_angstrom": 0.0, "contact_atoms": 83, "contact_atoms_over_3.6_angstrom_from_the_semiconductors": 55, "structure_from_the_learned_potential": {"lattice_angstrom": [[-7.841, 0.0, 0.0], [-3.921, -11.762, 0.0], [3.897, 2.372, 41.874]], "species": ["P", "Ti", "P", "Ti", "Ti", "P", "Ti", "Ti", "Ti", "P", "P", "Ti", "P", "Ti", "P", "Ti", "Ti", "Ti", "P", "Ti", "P", "Ti", "Ti", "P", "P", "Ti", "Ge", "Ge", "Ge", "Ge", "Ge", "Ge", "Si", "Si", "Si", "Si", "Si", "Si", "Ge", "Ge", "Ge", "Ge", "Ge", "Ge", "Si", "Si", "Si", "Si", "Si", "Si", "Ge", "Ge", "Ge", "Ge", "Ge", "Ge", "Si", "Si", "Si", "Si", "Si", "Si", "Ge", "Ge", "Ge", "Ge", "Ge", "Ge", "Si", "Si", "Si", "Si", "Si", "Si", "Ge", "Ge", "Ge", "Ge", "Ge", "Ge", "Si", "Si", "Si", "Si", "Si", "Si", "Ge", "Ge", "Ge", "Ge", "Ge", "Ge", "Si", "Si", "Si", "Si", "Si", "Si", "Ge", "Ge", "Ge", "Ge", "Ge", "Ge", "Si", "Si", "Si", "Si", "Si", "Si", "Ge", "Ge", "Ge", "Ge", "Ge", "Ge", "Si", "Si", "Si", "Si", "Si", "Si", "Ge", "Ge", "Ge", "Ge", "Ge", "Ge", "Si", "Si", "Si", "Si", "Si", "Si", "Ge", "Ge", "Ge", "Ge", "Ge", "Ge", "Si", "Si", "Si", "Si", "Si", "Si", "Ti", "P", "Ti", "P", "Ti", "P", "P", "Ti", "Ti", "Ti", "Ti", "P", "Ti", "P", "Ti", "P", "P", "Ti", "Ti", "P", "Ti", "Ti", "Ti", "Ti", "P", "P", "Ti", "P", "Ti", "P", "P", "Ti", "Ti", "Ti", "P", "Ti", "Ti", "Ti", "P", "P", "Ti", "P", "Ti", "P", "P", "Ti", "Ti", "Ti", "P", "Ti", "Ti", "Ti", "P", "P", "Ti", "P", "Ti"], "cartesian_positions_angstrom": [[-9.831, -6.201, -17.864], [-5.373, -1.795, -17.782], [-3.982, -9.171, -17.71], [-6.5, -9.729, -17.556], [-8.49, -3.888, -17.54], [-8.835, -11.167, -17.46], [-4.415, -6.754, -17.558], [-2.538, -0.878, -17.477], [-9.312, -8.759, -17.233], [-5.943, -4.366, -17.25], [-7.889, -1.478, -17.184], [-3.498, -4.192, -16.658], [-7.045, -7.63, -16.352], [-11.166, -11.156, -16.037], [-3.934, -2.064, -15.597], [-9.366, -6.543, -15.521], [-6.451, -2.659, -15.409], [-4.487, -8.558, -15.325], [-5.809, -10.774, -15.215], [-6.306, -5.627, -15.196], [-3.916, -6.112, -15.172], [-8.28, -11.488, -15.101], [-1.53, -1.794, -15.11], [-8.559, -4.25, -15.036], [-9.843, -9.333, -14.781], [-7.379, -8.874, -14.387], [-6.356, -0.76, -13.534], [-5.737, -7.271, -13.142], [-9.684, -7.51, -13.135], [-5.918, -3.826, -13.123], [-2.1, -0.408, -13.046], [-1.832, -3.362, -13.01], [-4.236, -0.035, -12.05], [-3.896, -3.914, -11.855], [-0.056, -0.054, -11.832], [-7.696, -7.903, -11.8], [-3.837, -7.752, -11.793], [-7.782, -3.87, -11.649], [-3.911, -9.798, -10.5], [-7.887, -9.895, -10.496], [-3.978, -1.932, -10.49], [-7.815, -5.905, -10.395], [-3.839, -5.828, -10.379], [-7.865, -1.911, -10.294], [-5.898, -9.85, -9.106], [-9.813, -9.798, -9.056], [-5.84, -5.879, -9.033], [-2.037, -1.924, -9.022], [-5.868, -1.935, -8.994], [-9.754, -5.875, -8.981], [-5.878, -7.873, -7.682], [-5.876, -3.92, -7.629], [-9.801, -7.852, -7.629], [-1.965, -3.894, -7.626], [-5.89, -11.747, -7.627], [-9.795, -11.737, -7.623], [-7.829, -7.848, -6.256], [-7.841, -3.912, -6.243], [-3.931, -7.853, -6.254], [-3.921, -3.923, -6.236], [-3.921, 0.014, -6.232], [-0.001, 0.004, -6.242], [-7.841, -5.881, -4.852], [-7.841, -1.96, -4.852], [-3.921, -5.881, -4.852], [-3.921, -1.96, -4.852], [-7.841, -9.802, -4.852], [-3.921, -9.802, -4.852], [-5.881, -9.802, -3.465], [-5.881, -5.881, -3.465], [-9.802, -9.802, -3.465], [-1.96, -5.881, -3.465], [-1.96, -1.96, -3.465], [-5.881, -1.96, -3.465], [-5.881, -7.841, -2.079], [-5.881, -3.921, -2.079], [-9.802, -7.841, -2.079], [-1.96, -3.921, -2.079], [-5.881, -11.762, -2.079], [-9.802, -11.762, -2.079], [-3.921, -11.762, -0.693], [-3.921, -7.841, -0.693], [-7.841, -11.762, -0.693], [-7.841, -7.841, -0.693], [-7.841, -3.921, -0.693], [-3.921, -3.921, -0.693], [-3.921, -9.802, 0.693], [-3.921, -5.881, 0.693], [-7.841, -9.802, 0.693], [-7.841, -5.881, 0.693], [-7.841, -1.96, 0.693], [-3.921, -1.96, 0.693], [-5.881, -1.96, 2.079], [-9.802, -9.802, 2.079], [-1.96, -1.96, 2.079], [-5.881, -9.802, 2.079], [-5.881, -5.881, 2.079], [-1.96, -5.881, 2.079], [-9.802, -11.762, 3.465], [-9.802, -7.841, 3.465], [-5.881, -11.762, 3.465], [-5.881, -7.841, 3.465], [-5.881, -3.921, 3.465], [-1.96, -3.921, 3.465], [-3.921, -3.921, 4.852], [-7.841, -11.762, 4.852], [-7.841, -3.921, 4.852], [-3.921, -11.762, 4.852], [-3.921, -7.841, 4.852], [-7.841, -7.841, 4.852], [-3.925, -1.963, 6.232], [-7.851, -9.788, 6.246], [-7.843, -1.974, 6.243], [-3.908, -9.795, 6.248], [-3.919, -5.892, 6.241], [-7.843, -5.88, 6.252], [-5.882, -9.774, 7.613], [-1.973, -1.998, 7.622], [-5.877, -1.969, 7.628], [-5.874, -5.904, 7.637], [-1.97, -5.877, 7.648], [-9.799, -9.78, 7.671], [-1.933, 0.0, 8.933], [-5.861, -3.943, 9.007], [-5.838, -0.012, 9.026], [-5.884, -7.85, 9.065], [-2.038, -3.94, 9.064], [-9.811, -7.805, 9.085], [-7.846, -3.964, 10.331], [-3.929, -11.755, 10.344], [-3.826, -0.083, 10.368], [-7.843, -7.866, 10.49], [-3.942, -7.736, 10.491], [-3.996, -3.954, 10.55], [-7.789, -1.984, 11.647], [-3.835, -9.77, 11.73], [-7.774, -9.919, 11.769], [-7.926, -5.861, 11.821], [-3.881, -1.949, 11.897], [-4.294, -5.876, 12.048], [-2.139, -5.51, 13.033], [-1.799, -2.521, 13.058], [-5.936, -1.59, 13.109], [-9.71, -10.51, 13.103], [-5.804, -10.018, 13.16], [-6.68, -5.187, 13.755], [-3.479, -8.837, 14.309], [-5.948, -8.322, 14.707], [-4.417, -6.081, 14.928], [-0.762, -1.615, 14.95], [-1.472, -4.129, 15.014], [-7.875, -11.51, 15.098], [-9.762, -6.878, 15.051], [-6.35, -0.201, 15.222], [-8.474, -9.109, 15.237], [-6.42, -3.162, 15.282], [-5.48, -11.079, 15.449], [-3.93, -3.782, 15.49], [-7.29, -6.498, 15.978], [-10.999, -9.972, 16.328], [-3.512, -1.671, 16.573], [-7.895, -4.388, 17.119], [-5.956, -1.512, 17.2], [-5.418, -8.863, 17.17], [-2.566, -4.98, 17.389], [-4.919, -6.449, 17.343], [-8.367, -10.872, 17.49], [-8.505, -1.981, 17.455], [-10.437, -7.864, 17.46], [-5.386, -4.064, 17.701], [-7.937, -8.46, 17.63], [-5.943, -11.424, 17.794], [-11.286, -11.245, 18.358], [-2.981, -2.922, 18.601], [-7.375, -6.357, 18.832], [-9.868, -6.206, 19.433], [-4.001, -9.083, 19.484], [-5.382, -1.8, 19.551], [-6.474, -9.67, 19.685], [-8.473, -3.846, 19.652], [-8.959, -11.141, 19.793], [-4.528, -6.684, 19.775], [-2.599, -0.851, 19.84], [-9.338, -8.724, 19.957], [-7.924, -1.449, 20.002], [-5.971, -4.371, 20.044], [-3.459, -4.19, 20.626], [-6.948, -7.628, 20.901], [-11.311, -11.059, 21.174], [-5.982, -10.889, 21.745], [-4.003, -2.047, 21.797], [-9.326, -6.521, 21.832], [-6.532, -2.651, 21.961], [-4.541, -8.555, 22.002], [-8.942, -4.108, 22.011], [-8.473, -11.411, 22.143], [-6.459, -5.584, 22.11], [-1.462, -1.695, 22.259], [-3.989, -6.16, 22.311], [-9.873, -9.037, 22.357], [-7.373, -8.903, 22.975], [-6.914, -0.575, 23.189], [-3.437, -4.02, 23.465]]}, "structure_relaxed_in_r2scan": {"lattice_angstrom": [[-7.841, 0.0, 0.0], [-3.921, -11.762, 0.0], [3.901, 2.3, 41.869]], "species": ["P", "Ti", "P", "Ti", "Ti", "P", "Ti", "Ti", "Ti", "P", "P", "Ti", "P", "Ti", "P", "Ti", "Ti", "Ti", "P", "Ti", "P", "Ti", "Ti", "P", "P", "Ti", "Ge", "Ge", "Ge", "Ge", "Ge", "Ge", "Si", "Si", "Si", "Si", "Si", "Si", "Ge", "Ge", "Ge", "Ge", "Ge", "Ge", "Si", "Si", "Si", "Si", "Si", "Si", "Ge", "Ge", "Ge", "Ge", "Ge", "Ge", "Si", "Si", "Si", "Si", "Si", "Si", "Ge", "Ge", "Ge", "Ge", "Ge", "Ge", "Si", "Si", "Si", "Si", "Si", "Si", "Ge", "Ge", "Ge", "Ge", "Ge", "Ge", "Si", "Si", "Si", "Si", "Si", "Si", "Ge", "Ge", "Ge", "Ge", "Ge", "Ge", "Si", "Si", "Si", "Si", "Si", "Si", "Ge", "Ge", "Ge", "Ge", "Ge", "Ge", "Si", "Si", "Si", "Si", "Si", "Si", "Ge", "Ge", "Ge", "Ge", "Ge", "Ge", "Si", "Si", "Si", "Si", "Si", "Si", "Ge", "Ge", "Ge", "Ge", "Ge", "Ge", "Si", "Si", "Si", "Si", "Si", "Si", "Ge", "Ge", "Ge", "Ge", "Ge", "Ge", "Si", "Si", "Si", "Si", "Si", "Si", "Ti", "P", "Ti", "P", "Ti", "P", "P", "Ti", "Ti", "Ti", "Ti", "P", "Ti", "P", "Ti", "P", "P", "Ti", "Ti", "P", "Ti", "Ti", "Ti", "Ti", "P", "P", "Ti", "P", "Ti", "P", "P", "Ti", "Ti", "Ti", "P", "Ti", "Ti", "Ti", "P", "P", "Ti", "P", "Ti", "P", "P", "Ti", "Ti", "Ti", "P", "Ti", "Ti", "Ti", "P", "P", "Ti", "P", "Ti"], "cartesian_positions_angstrom": [[-9.877, -6.16, -17.849], [-5.352, -1.741, -17.801], [-3.946, -9.14, -17.692], [-6.463, -9.705, -17.507], [-8.508, -3.851, -17.514], [-8.797, -11.132, -17.456], [-4.493, -6.762, -17.527], [-2.522, -0.818, -17.492], [-9.284, -8.728, -17.214], [-5.96, -4.316, -17.241], [-7.878, -1.436, -17.217], [-3.522, -4.191, -16.673], [-7.068, -7.57, -16.38], [-11.131, -11.157, -16.009], [-3.914, -2.035, -15.595], [-9.36, -6.486, -15.506], [-6.448, -2.586, -15.421], [-4.323, -8.558, -15.237], [-5.754, -10.752, -15.18], [-6.294, -5.596, -15.181], [-3.913, -6.083, -15.146], [-8.233, -11.46, -15.11], [-1.497, -1.798, -15.099], [-8.528, -4.201, -15.038], [-9.798, -9.356, -14.773], [-7.364, -8.818, -14.44], [-6.341, -0.768, -13.512], [-5.73, -7.252, -13.146], [-9.654, -7.526, -13.148], [-5.883, -3.774, -13.144], [-2.123, -0.452, -13.022], [-1.84, -3.402, -13.016], [-4.245, -0.061, -12.012], [-3.896, -3.914, -11.833], [-0.067, -0.046, -11.823], [-7.685, -7.931, -11.783], [-3.822, -7.778, -11.803], [-7.765, -3.883, -11.679], [-3.912, -9.799, -10.482], [-7.894, -9.918, -10.476], [-3.981, -1.947, -10.453], [-7.817, -5.912, -10.41], [-3.845, -5.843, -10.388], [-7.867, -1.932, -10.306], [-5.898, -9.858, -9.088], [-9.817, -9.805, -9.039], [-5.846, -5.892, -9.038], [-2.024, -1.932, -9.01], [-5.884, -1.946, -8.98], [-9.758, -5.882, -8.989], [-5.884, -7.875, -7.679], [-5.882, -3.933, -7.63], [-9.802, -7.853, -7.63], [-1.965, -3.906, -7.63], [-5.882, -11.755, -7.62], [-9.801, -11.746, -7.616], [-7.833, -7.848, -6.252], [-7.843, -3.916, -6.24], [-3.931, -7.853, -6.254], [-3.922, -3.926, -6.239], [-3.92, 0.012, -6.234], [-0.001, 0.0, -6.234], [-7.841, -5.881, -4.852], [-7.841, -1.96, -4.852], [-3.921, -5.881, -4.852], [-3.921, -1.96, -4.852], [-7.841, -9.802, -4.852], [-3.921, -9.802, -4.852], [-5.881, -9.802, -3.465], [-5.881, -5.881, -3.465], [-9.802, -9.802, -3.465], [-1.96, -5.881, -3.465], [-1.96, -1.96, -3.465], [-5.881, -1.96, -3.465], [-5.881, -7.841, -2.079], [-5.881, -3.921, -2.079], [-9.802, -7.841, -2.079], [-1.96, -3.921, -2.079], [-5.881, -11.762, -2.079], [-9.802, -11.762, -2.079], [-3.921, -11.762, -0.693], [-3.921, -7.841, -0.693], [-7.841, -11.762, -0.693], [-7.841, -7.841, -0.693], [-7.841, -3.921, -0.693], [-3.921, -3.921, -0.693], [-3.921, -9.802, 0.693], [-3.921, -5.881, 0.693], [-7.841, -9.802, 0.693], [-7.841, -5.881, 0.693], [-7.841, -1.96, 0.693], [-3.921, -1.96, 0.693], [-5.881, -1.96, 2.079], [-9.802, -9.802, 2.079], [-1.96, -1.96, 2.079], [-5.881, -9.802, 2.079], [-5.881, -5.881, 2.079], [-1.96, -5.881, 2.079], [-9.802, -11.762, 3.465], [-9.802, -7.841, 3.465], [-5.881, -11.762, 3.465], [-5.881, -7.841, 3.465], [-5.881, -3.921, 3.465], [-1.96, -3.921, 3.465], [-3.921, -3.921, 4.852], [-7.841, -11.762, 4.852], [-7.841, -3.921, 4.852], [-3.921, -11.762, 4.852], [-3.921, -7.841, 4.852], [-7.841, -7.841, 4.852], [-3.93, -1.954, 6.237], [-7.855, -9.79, 6.255], [-7.848, -1.964, 6.244], [-3.918, -9.796, 6.258], [-3.927, -5.893, 6.23], [-7.846, -5.879, 6.235], [-5.891, -9.791, 7.639], [-1.976, -1.972, 7.628], [-5.885, -1.95, 7.633], [-5.884, -5.894, 7.616], [-1.971, -5.884, 7.612], [-9.806, -9.774, 7.682], [-1.938, -0.001, 8.998], [-5.885, -3.936, 8.983], [-5.85, 0.006, 9.049], [-5.902, -7.832, 9.043], [-2.041, -3.948, 9.001], [-9.821, -7.78, 9.079], [-7.883, -3.95, 10.29], [-3.913, -11.739, 10.404], [-3.858, -0.048, 10.419], [-7.844, -7.824, 10.478], [-3.97, -7.718, 10.468], [-3.985, -3.926, 10.461], [-7.807, -2.006, 11.655], [-3.775, -9.72, 11.752], [-7.754, -9.841, 11.798], [-7.933, -5.819, 11.828], [-3.909, -1.978, 11.869], [-4.268, -5.81, 12.001], [-2.145, -5.445, 13.057], [-1.844, -2.508, 13.046], [-5.945, -2.156, 13.138], [-9.661, -10.419, 13.163], [-5.751, -9.97, 13.167], [-6.406, -5.039, 13.538], [-3.45, -8.822, 14.358], [-5.887, -8.238, 14.689], [-4.344, -6.115, 15.003], [-0.769, -1.648, 14.95], [-1.5, -4.074, 15.056], [-7.872, -11.504, 15.036], [-9.687, -6.854, 15.034], [-6.327, -0.254, 15.118], [-8.252, -9.04, 15.128], [-6.45, -3.268, 15.372], [-5.48, -11.108, 15.428], [-3.93, -3.797, 15.516], [-7.216, -6.413, 15.91], [-11.02, -10.028, 16.319], [-3.54, -1.643, 16.579], [-7.902, -4.404, 17.174], [-5.978, -1.523, 17.174], [-5.385, -8.859, 17.149], [-2.567, -4.997, 17.447], [-4.892, -6.456, 17.371], [-8.425, -10.831, 17.439], [-8.512, -1.986, 17.429], [-10.408, -7.867, 17.41], [-5.369, -4.088, 17.743], [-7.894, -8.448, 17.597], [-5.976, -11.423, 17.773], [-11.331, -11.264, 18.338], [-3.006, -2.924, 18.589], [-7.36, -6.381, 18.82], [-9.836, -6.238, 19.449], [-3.98, -9.111, 19.48], [-5.42, -1.803, 19.551], [-6.443, -9.681, 19.646], [-8.435, -3.857, 19.676], [-8.961, -11.161, 19.758], [-4.495, -6.708, 19.777], [-2.593, -0.876, 19.824], [-9.345, -8.76, 19.937], [-7.939, -1.465, 19.997], [-5.966, -4.376, 20.077], [-3.472, -4.189, 20.617], [-6.93, -7.649, 20.893], [-11.325, -11.103, 21.18], [-5.972, -10.912, 21.729], [-4.01, -2.063, 21.8], [-9.342, -6.532, 21.854], [-6.502, -2.641, 21.976], [-4.495, -8.588, 22.01], [-8.97, -4.128, 22.029], [-8.462, -11.43, 22.122], [-6.453, -5.617, 22.149], [-1.491, -1.723, 22.246], [-3.983, -6.181, 22.314], [-9.84, -9.061, 22.345], [-7.366, -8.919, 22.966], [-6.914, -0.592, 23.209], [-3.48, -4.031, 23.462]]}}], "notes_on_the_results": {"notes": ["the search could add or remove atoms at the chemical potentials given, as if from a reservoir, and the interface energy includes what that gained; had the two crystals been their only source, with pure elements left over, the same cells would give 1.32 J/m², or less if those elements reacted in turn"]}, "run_times": ["structure search with the learned potential PET-MAD, 2 runs (126 to 203 atoms): 458 to 697 s each on 16 vCPUs (AMD EPYC).", "r²SCAN relaxation in our DFT code (203 atoms): 363 s on 16 vCPUs (AMD EPYC).", "r²SCAN single point in our DFT code (203 atoms): 535 s on 60 vCPUs (Intel Xeon)."]}